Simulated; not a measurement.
{"formula": "Sr2ScPd4Sn3", "space_group": "P-4m2", "property": "plasma frequency and Fermi velocity", "method": {"name": "r²SCAN", "program": "The DFT code and BoltzTraP2 26.3.1", "known_error": "In our tests on 28 metals, its plasma frequencies missed the measured ones by 13% in the median and were mostly too high, most of all in the magnets Fe and FeSn, at 1.7 and 2.6 times the measured."}, "notes": ["BoltzTraP2 interpolated the bands from 594 irreducible k-points. The sums over the Fermi surface are at 300 K, without spin–orbit coupling. The plasma frequency is Drude's, unscreened. All electrons are taken to have one mean free path λ, which isn't calculated. Correlations that make electrons heavier are left out."], "values": {"plasma_frequency_eV": 3.42, "rms_fermi_velocity_1e5_m_per_s": 4.81, "resistivity_times_mean_free_path_1e-16_ohm_m2": 20.9, "lowest_plasma_frequency_eV": 2.07, "highest_plasma_frequency_eV": 3.92, "resistivity_times_mean_free_path_along_best_axis_1e-16_ohm_m2": 16.0, "resistivity_times_mean_free_path_along_worst_axis_1e-16_ohm_m2": 54.6}, "structure": {"cell": {"a": 4.562, "c": 11.13}, "sites": [["Sr", "2g", 0, 0.5, 0.2621], ["Sc", "1a", 0, 0, 0], ["Pd", "1c", 0.5, 0.5, 0.5], ["Pd", "1d", 0, 0, 0.5], ["Pd", "2g", 0, 0.5, 0.8626], ["Sn", "1b", 0.5, 0.5, 0], ["Sn", "2g", 0, 0.5, 0.624]], "relaxed_in": "r²SCAN", "starting_structure": "a calculated one from the Alexandria database"}, "ground_state": {"method": "r²SCAN", "program": "dft", "energy_above_hull_meV_per_atom": 48, "magnetic_order": "none"}, "notes_on_the_results": {"notes": ["The plasma frequency is 3.92 eV in the ab plane and 2.07 along c, with a root mean square of 3.42. On their own k-mesh, these sums have 0.45 states per eV and atom at the Fermi level.", "The resistivity times λ is 16.0 × 10⁻¹⁶ Ω m² in the ab plane and 54.6 along c, with a harmonic mean of 20.9."]}, "run_times": {"this_property": ["r²SCAN single point with band energies (10 atoms, 196 k-points, bands at 40 k-points): 30 s on 4 vCPUs (AMD EPYC).", "r²SCAN single point with band energies, 6 runs (10 atoms, 196 k-points): from 14 s (bands at 98 k-points) to 46 s (bands at 320 k-points) on 16 vCPUs (AMD EPYC), summing to 3.1 min.", "BoltzTraP2, band interpolation and Boltzmann transport, 4 runs (10 atoms, 7 bands): from 4 s (40 irreducible k-points) to 9 s (594 irreducible k-points) on 4 vCPUs (Intel Xeon), summing to 26 s.", "Together these used 54 vCPU-minutes."]}}